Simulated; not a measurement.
{"formula": "CrZn4", "space_group": "I4/m", "property": "plasma frequency and Fermi velocity", "method": {"name": "r²SCAN", "program": "The DFT code and BoltzTraP2 26.3.1", "known_error": "In our tests on 28 metals, its plasma frequencies missed the measured ones by 13% in the median and were mostly too high, most of all in the magnets Fe and FeSn, at 1.7 and 2.6 times the measured."}, "notes": ["BoltzTraP2 interpolated the bands from 395 irreducible k-points. The sums over the Fermi surface are at 300 K, without spin–orbit coupling. The plasma frequency is Drude's, unscreened. All electrons are taken to have one mean free path λ, which isn't calculated. Correlations that make electrons heavier are left out.", "These are the figures of the magnetic order that is given, and can change much with that order.", "The remaining notes are on the crystal's structure and ground state.", "r²SCAN puts the magnetic metals Cr, Fe and Co too low in energy beside many of their compounds, so one that has been made can seem unstable, most of all where that element is among its competing phases.", "r²SCAN can give a metal moments that are too large, or that the real one lacks, and can choose the wrong order."], "structure": {"cell": {"a": 6.009, "c": 3.977}, "sites": [["Cr", "2a", 0, 0, 0], ["Zn", "8h", 0.2016, 0.412, 0]], "relaxed_in": "r²SCAN", "starting_structure": "a calculated one from the Alexandria database"}, "values": {"plasma_frequency_eV": 5.84, "rms_fermi_velocity_1e5_m_per_s": 8.26, "resistivity_times_mean_free_path_1e-16_ohm_m2": 12.3, "lowest_plasma_frequency_eV": 5.77, "highest_plasma_frequency_eV": 5.87, "resistivity_times_mean_free_path_along_best_axis_1e-16_ohm_m2": 12.1, "resistivity_times_mean_free_path_along_worst_axis_1e-16_ohm_m2": 12.8, "spin_polarisation_of_current_percent": -15}, "ground_state": {"method": "r²SCAN", "program": "dft", "energy_above_hull_meV_per_atom": 96, "magnetic_order": "ferromagnetic"}, "notes_on_the_results": {"notes": ["The plasma frequency is 5.87 eV in the ab plane and 5.77 along c, with a root mean square of 5.84.", "The resistivity times λ is 12.1 × 10⁻¹⁶ Ω m² in the ab plane and 12.8 along c, with a harmonic mean of 12.3.", "The mean plasma frequency is 3.81 eV for the majority spin and 4.43 eV for the minority spin, which add in squares. In these sums the two spins have 0.12 and 0.15 states per eV and atom, with root-mean-square velocities of 8.14 and 8.35 × 10⁵ m/s. With one relaxation time, the current's spin polarisation is 15%, in favour of the minority spin."]}, "run_times": {"this_property": ["r²SCAN single point with band energies, 3 runs (5 atoms, 1,215 k-points, spin-polarised): from 7 s (bands at 395 k-points) to 10 s (bands at 168 k-points) on 16 vCPUs (AMD EPYC), summing to 26 s.", "BoltzTraP2, band interpolation and Boltzmann transport, 2 runs (5 atoms, 9 bands): 13 s (168 irreducible k-points) and 15 s (395 irreducible k-points) on 4 vCPUs (AMD EPYC).", "Together these used 8.8 vCPU-minutes."]}}